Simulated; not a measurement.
{"formula": "Cs2LuScS4", "space_group": "P-3m1", "property": "Bader charges", "method": {"name": "r²SCAN+rVV10, with Bader's analysis of the density", "program": "our DFT code", "known_error": "In our tests on over 100 crystals, our DFT code's and VASP's mean charges of an element differed by 0.01 e in the median, and by about 0.3 e at most, in perchlorates, where our DFT code's match a calculation with all the electrons."}, "notes": ["A Bader charge is not an oxidation state: in a salt it's usually smaller, and in an alloy it also counts how the atoms share the space.", "Our own script averages the atoms' charges, and gives any maximum of the density on a bond between two like atoms of a non-metal or metalloid to those atoms.", "The remaining notes are on the crystal's structure and ground state.", "The gap in r²SCAN+rVV10 is typically 20 to 30% too narrow, by our tests."], "values": {"mean_charges_e": {"Cs": 0.78, "Lu": 1.99, "Sc": 1.9, "S": -1.36}, "mean_basin_volumes_Å3": {"Cs": 33.0, "Lu": 13.8, "Sc": 10.6, "S": 30.1}}, "structure": {"cell": {"a": 3.914, "c": 15.891}, "sites": [["Cs", "2d", "1/3", "2/3", 0.253], ["Lu", "1a", 0, 0, 0], ["Sc", "1b", 0, 0, 0.5], ["S", "2d", "1/3", "2/3", 0.5857], ["S", "2d", "1/3", "2/3", 0.9081]], "relaxed_in": "r²SCAN+rVV10", "starting_structure": "a calculated one from the Open Quantum Materials Database"}, "ground_state": {"method": "r²SCAN+rVV10", "program": "our DFT code", "energy_above_hull_meV_per_atom": 4, "magnetic_order": "none"}, "run_times": {"this_property": ["Our DFT code, r²SCAN+rVV10 single point with Bader charges (8 atoms, 225 k-points): 21 s on 4 vCPUs (Intel Xeon)."]}}